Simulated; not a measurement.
{"formula": "RbCoF3", "space_group": "Pm-3m", "property": "the electronic and static permittivities, Born charges and optical vibrations at Γ", "method": {"name": "the dielectric response, starting from the crystal as relaxed in revPBE+D3", "program": "our DFT code", "in_general": "Perturbation theory gives the electronic permittivity and, except in most magnets, the Born charges. Where it can't take the ground state's functional, another stands in. Harmonic vibrations give the ions' part. Against measurements, r²SCAN's electronic permittivity was typically 5% off (HSE06's 2%), at worst 31% high or 66% low, and the top frequency 3%. Across 120 crystals, r²SCAN's static permittivity was typically 4% off below 20, and 21% above. Our DFT code gives the electrons' response and force constants. A repeat uses VASP. Our own scripts take slopes where runs give only forces or Berry phases, impose symmetry and sum rules, find the modes, and apply Gonze and Lee's formulas."}, "structure": {"cell": {"a": 4.185}, "sites": [["Rb", "1a", 0, 0, 0], ["Co", "1b", 0.5, 0.5, 0.5], ["F", "3c", 0, 0.5, 0.5]], "relaxed_in": "revPBE+D3", "starting_structure": "a calculated one from the Materials Cloud three-dimensional crystals database, as copied in the data set Massive Atomic Diversity"}, "values": {"electronic_permittivity": null, "static_permittivity": null, "refractive_index": null, "birefringence": null, "lowest_optical_vibration_at_Γ_in_cm⁻¹": null, "highest_vibration_at_Γ_without_the_longitudinal_shift_in_cm⁻¹": null, "highest_vibration_at_Γ_with_the_longitudinal_shift_in_cm⁻¹": null}, "notes_on_the_results": {"notes": ["Permittivity: no result. This run in revPBE+D3, on its own k-mesh, didn't regain the gap that the ground state's run has."]}, "run_times": {"this_calculation": ["Our DFT code, revPBE+D3 DFPT Γ-point phonons, permittivity and Born charges with their ground state, stopped by an error (10 atoms, 196 k-points, spin-polarised): 6 s on 16 vCPUs (AMD EPYC)."]}}